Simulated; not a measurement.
{"formula": "Rb2Cu2TiS4", "space_group": "P4_2/mcm", "property": "self-trapping of a carrier as a small polaron", "of": {"carrier": "hole"}, "method": {"name": "r²SCAN supercell at one k-point, searched from several distortions in PBEsol, with the carrier's self-interaction avoided by taking its energy from an orbital of the distorted, neutral cell and its forces from a run with a twentieth of it, and corrected for the cell's size", "program": "VASP 6.6.1, with our DFT code for the permittivities, and pydefect 0.10.1 for the correction", "known_error": "In 34 cases in oxides and halides, of which only three were free holes, it agreed with measurement on whether a carrier traps itself."}, "notes": ["A starting distortion around a single atom was calculated for Cu and S, and for no other element.", "The remaining notes are on the crystal's structure and ground state.", "r²SCAN puts Cu's and Ag's filled d levels too high, so such a compound's gap is typically 0.6 to 1.1 eV too narrow, and can close."], "caution": "Some of these results are doubtful; see the notes after them.", "values": {"trapping_energy_eV": 0.0}, "structure": {"cell": {"a": 5.591, "c": 13.294}, "sites": [["Rb", "4i", 0.2611, 0.2611, 0], ["Cu", "4e", 0, 0.5, 0.25], ["Ti", "2b", 0, 0, 0.25], ["S", "8o", 0.2387, 0.2387, 0.3454]], "relaxed_in": "r²SCAN", "starting_structure": "a measured one from the Crystallography Open Database"}, "ground_state": {"method": "r²SCAN", "program": "our DFT code", "energy_above_hull_meV_per_atom": 0, "magnetic_order": "none"}, "notes_on_the_results": {"notes": ["The supercell has 72 atoms, and its images lie 11.2 Å apart. In that cell, at one mean-value k-point, away from Γ, VASP relaxed five starting distortions with PBEsol, and then with r²SCAN the three lowest that stayed localised. In r²SCAN, at that k-point, the undistorted cell's highest filled orbital is 60% on Cu and 39% on S, counting only what lies within spheres about the atoms.", "No self-trapped hole was found. Held on and around one Cu (one with 4 S neighbours), it costs 0.02 eV more than a free hole at the valence-band top, and is on the verge of spreading out. So the trapping energy is given as 0, though that cost is within this method's error. A large polaron, wider than the cell, isn't ruled out."]}, "run_times": {"this_property": ["Our DFT code, r²SCAN single point (18 atoms, 32 k-points): 9 s on 4 vCPUs (AMD EPYC).", "Our DFT code, r²SCAN DFPT Γ-point phonons, permittivity and Born charges with their ground state (18 atoms, 32 k-points, further k-points of its own for the field's response): 53 s on 16 vCPUs (Intel Xeon).", "pydefect, finite-size charge corrections, 8 runs: 2 to 4 s each on 4 vCPUs (AMD EPYC), summing to 23 s."]}}